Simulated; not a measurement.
{"formula": "Au2SnBi", "space_group": "Pmmn", "property": "electric field gradients and quadrupole couplings", "method": {"name": "r²SCAN+rVV10", "program": "dft", "known_error": "These runs use's own PAW data, which differ from the ground state's."}, "notes": ["Spin–orbit coupling is left out, which can move the gradients at and beside Au, Sn and Bi. In our tests it moved some heavy elements' by next to nothing, and Bi's in Bi₂Se₃ by over half."], "caution": "Some of these results are doubtful; see the notes after them.", "values": {"sites": {"Au": {"Vzz_1e21_V_per_m2": -13.3, "asymmetry": 0.19, "isotope": "197Au", "quadrupole_coupling_size_MHz": 176, "highest_NQR_line_MHz": 88.4}, "Sn": {"Vzz_1e21_V_per_m2": 3.08, "asymmetry": 0.24}, "Bi": {"Vzz_1e21_V_per_m2": 7.54, "asymmetry": 0.92, "Vzz_axis": "along c", "isotope": "209Bi", "quadrupole_coupling_size_MHz": 77.0, "highest_NQR_line_MHz": 11.9}}}, "structure": {"origin_choice": 2, "cell": {"a": 4.388, "b": 5.561, "c": 7.837}, "sites": [["Au", "4e", 0.25, 0.5002, 0.2307], ["Sn", "2a", 0.25, 0.25, 0.9159], ["Bi", "2b", 0.25, 0.75, 0.5782]], "relaxed_in": "r²SCAN+rVV10", "starting_structure": "a calculated one from the Alexandria database"}, "ground_state": {"method": "r²SCAN+rVV10", "program": "dft", "energy_above_hull_meV_per_atom": 0, "magnetic_order": "none"}, "notes_on_the_results": {"notes": ["The gradients are for atoms at rest. Vzz is the tensor's principal value of largest size. A coupling is the size of eQVzz/h, for the isotope's tabulated quadrupole moment Q (Stone, IAEA, INDC(NDS)-0833, 2021, and for Bi arXiv:2503.19488).", "At Bi, a coarser mesh of k-points changes the gradient by 12%.", "By Löwdin's projections in the DFT code, Bi's p orbital along the axis of Vzz holds 1.09 electrons, and the two across it 1.09 each on average. These counts move charge from anions to cations, so they compare only between sites with like neighbours, and to about 0.03 electron. In our tests an imbalance of under 0.2 electron followed the gradient poorly.", "The gradient at Au is less sure than the known error says. Those of linear gold(I) were 11 to 38% too small, and those of square-planar gold(III) up to 1.9 mm/s off, most of all where the measured one is near zero.", "At Au and Sn, a coarser mesh of k-points may change the gradient by up to a quarter, or by 0.04 × 10²¹ V/m² where it is small.", "Where the asymmetry is near 1, Vzz's sign and axis say little."]}, "run_times": {"this_property": ["r²SCAN+rVV10 single point with electric field gradients (8 atoms, 2,112 k-points): 1.9 min on 4 vCPUs (Intel Xeon).", "r²SCAN+rVV10 single point with electric field gradients on a coarser k-mesh as a check (8 atoms, 960 k-points): 39 s on 4 vCPUs (Intel Xeon).", "r²SCAN+rVV10 single point (8 atoms, 480 k-points): 15 s on 16 vCPUs (AMD EPYC).", "Together these used 14 vCPU-minutes."]}}